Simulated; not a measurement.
{"formula": "Ir3Ga2B", "space_group": "Pmm2", "property": "relaxed structure and formation energy", "method": {"name": "r²SCAN", "program": "our DFT code", "known_error": "On alloys and other crystals with few anions or none in our tests, it missed measured formation enthalpies by 0.05 eV per atom and volumes by 1.5% on average. Its competing phases and elements may have used any of our builds. Put on one zero, their energies agreed within 0.13 meV per atom in nine of ten, but about one magnetic run in fifty ended in another state."}, "notes": ["A learned potential took the relaxation's first steps, and DFT finished it. No distortion of lower symmetry was looked for, except any that an order of spins or orbitals brings, so the crystal may be unstable against one.", "The values with spin–orbit coupling rest on a further run, with no atom moved. All the others leave it out. In our tests on six compounds, our DFT code and VASP differed by 0.01 eV per atom on average in the coupling's effect on the formation energy.", "The hull is built from a list of measured and predicted phases of these elements, in the same method. Most of those were relaxed by a learned potential and then loosely by DFT, which in a few left the potential's cell as it was.", "In our tests the cohesive energies of 22 transition metals missed by 0.4 eV per atom on average, and a compound carries its elements' errors in proportion.", "The states at the Fermi level are averaged over about 0.1 eV.", "A label such as Ir1 counts that element's sites, in the structure's order.", "Our list of phases has no other structure of this formula, so none was compared."], "structure": {"cell": {"a": 2.831, "b": 2.914, "c": 9.604}, "sites": [["Ir", "1a", 0, 0, 0], ["Ir", "1a", 0, 0, 0.3372], ["Ir", "1b", 0, 0.5, 0.6012], ["Ga", "1d", 0.5, 0.5, 0.1721], ["Ga", "1d", 0.5, 0.5, 0.8278], ["B", "1c", 0.5, 0, 0.5096]], "relaxed_in": "r²SCAN", "before_relaxation": {"source": "a guess, made by putting other elements into another crystal's structure, and relaxing or resizing it with learned potentials", "space_group": "Pmm2", "cell": {"a": 2.828, "b": 2.907, "c": 9.648}, "sites": [["Ir", "1a", 0, 0, 0], ["Ir", "1a", 0, 0, 0.3403], ["Ir", "1b", 0, 0.5, 0.601], ["Ga", "1d", 0.5, 0.5, 0.1722], ["Ga", "1d", 0.5, 0.5, 0.8283], ["B", "1c", 0.5, 0, 0.51]]}}, "values": {"formation_energy_eV_per_atom": -0.378, "energy_above_hull_meV_per_atom": 18, "cohesive_energy_eV_per_atom": 5.92, "band_gap_eV": 0.0, "states_at_fermi_level_per_eV_per_atom": 0.24, "unenhanced_sommerfeld_coefficient_mJ_per_K2_per_mol_of_atoms": 0.57, "density_g_per_cm3": 15.23, "volume_Å3_per_atom": 13.21, "magnetic_order": "none", "formation_energy_with_spin_orbit_eV_per_atom": -0.354, "band_gap_with_spin_orbit_eV": 0.0, "states_at_fermi_level_with_spin_orbit_per_eV_per_atom": 0.26, "dimensions_of_bonding": 3, "is_polar": true, "nearest_neighbours_Å": {"Ir–B": 2.18, "Ir–Ga": 2.58}, "neighbours": {"Ir1": "8 Ga at 2.62 Å and 4 Ir (2 at 2.83 and 2 at 2.91 Å)", "Ir2": "2 B at 2.18 Å (81° apart), 4 Ga at 2.58 Å and 6 Ir (2 at 2.83, 2 at 2.91 and 2 at 2.92 Å)", "Ir3": "4 B at 2.21 Å, 2 Ga at 2.60 Å and 6 Ir (2 at 2.83, 2 at 2.91 and 2 at 2.92 Å)", "Ga1": "8 Ir (4 at 2.58 and 4 at 2.62 Å) and 4 Ga (2 at 2.83 and 2 at 2.91 Å)", "Ga2": "6 Ir (2 at 2.60 and 4 at 2.62 Å) and 4 Ga (2 at 2.83 and 2 at 2.91 Å)", "B": "6 Ir (2 at 2.18 and 4 at 2.21 Å) [BIr₆ trigonal prism]"}, "lowest_mixture_of_other_formulas": [{"formula": "Ir9Ga3B4", "space_group": "P-62c", "share_of_atoms": 0.667, "formation_energy_eV_per_atom": -0.336, "structure_is_by_analogy": true}, {"formula": "Ir3Ga5", "space_group": "P-4n2", "share_of_atoms": 0.333, "formation_energy_eV_per_atom": -0.517, "structure_is_from": "the Materials Project"}], "energy_above_that_mixture_meV_per_atom": 18}, "notes_on_the_results": {"notes": ["The formation energy is relative to fcc Ir, α-Ga and α-rhombohedral B.", "The relaxed crystal is itself among the listed phases, one built by analogy with a form of Ir₃BeGa₂.", "No lower state came from starting with parallel spins."]}, "run_times": {"relaxation_and_ground_state": ["The learned potential PET-MAD, first guess at the structure, which DFT may not use (6 atoms): 22 s on 4 vCPUs (AMD EPYC).", "Our DFT code, r²SCAN single point, 5 runs (6 atoms): from 8 s (420 k-points, light settings) to 17 s (1,144 k-points) on 4 vCPUs (AMD EPYC), summing to 62 s.", "Our DFT code, r²SCAN relaxation (6 atoms, 480 k-points, 5 steps): 21 s on 4 vCPUs (AMD EPYC).", "Our DFT code, r²SCAN relaxation (6 atoms, 1,144 k-points, 4 steps): 13 s on 16 vCPUs (AMD EPYC).", "Our DFT code, r²SCAN single point with band energies (6 atoms, 540 k-points, bands at 462 k-points): 9 s on 16 vCPUs (AMD EPYC).", "Our DFT code, r²SCAN single point with density of states (6 atoms, 294 k-points, 2,352-point k-mesh for the density of states): 19 s on 4 vCPUs (AMD EPYC).", "Our DFT code, r²SCAN+SOC single point with density of states (6 atoms, 294 k-points, 2,352-point k-mesh for the density of states): 50 s on 16 vCPUs (Intel Xeon).", "Together these used 27 vCPU-minutes."]}}